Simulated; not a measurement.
{"formula": "Fe8Si", "space_group": "I4/mmm", "property": "electric field gradients and quadrupole couplings", "method": {"name": "r²SCAN", "program": "dft", "known_error": "In our tests on 74 crystals, none a known magnet or with a U, 83 quadrupole couplings lay typically 10% from the measured ones, but small ones can be far off, and in four salts with nearly degenerate d orbitals Fe's Mössbauer splittings were mostly 1.6 to 3 times too large."}, "notes": ["The gradients are for atoms at rest. Vzz is the tensor's principal value of largest size. A site's number counts its element's sites in the structure's order.", "The gradients are those of the magnetic state, whose order, uneven filling of the orbitals or slight distortion can give a site a gradient or an asymmetry that the structure's symmetry forbids. Where it makes a site's atoms differ, the largest is given.", "The remaining notes are on the crystal's structure and ground state.", "r²SCAN puts the magnetic metals Cr, Fe and Co too low in energy beside many of their compounds, so one that has been made can seem unstable, most of all where that element is among its competing phases.", "r²SCAN can give a metal moments that are too large, or that the real one lacks, and can choose the wrong order."], "caution": "Some of these results are doubtful; see the notes after them.", "structure": {"cell": {"a": 7.33, "c": 3.929}, "sites": [["Fe", "8h", 0.3365, 0.3365, 0], ["Fe", "8i", 0.3289, 0, 0], ["Si", "2a", 0, 0, 0]], "relaxed_in": "r²SCAN", "starting_structure": "a calculated one from the Alexandria database"}, "values": {"sites": {"Fe1": {"Vzz_1e21_V_per_m2": -1.87, "asymmetry": 0.08, "Vzz_axis": "at right angles to c"}, "Fe2": {"Vzz_1e21_V_per_m2": 1.9, "asymmetry": 0.62, "Vzz_axis": "at right angles to c (along its bonds to Fe and Si)"}, "Si": {"Vzz_1e21_V_per_m2": 0.82, "asymmetry": 0.0}}}, "ground_state": {"method": "r²SCAN", "program": "dft", "energy_above_hull_meV_per_atom": 80, "magnetic_order": "ferromagnetic"}, "notes_on_the_results": {"notes": ["By Löwdin's projections, Fe1's d orbitals hold 6.81 electrons, and dxy + dx²−y² − (dxz + dyz)/2 − dz² is −0.05, with z along the axis of Vzz; Fe2's d orbitals hold 6.77 electrons, and dxy + dx²−y² − (dxz + dyz)/2 − dz² is +0.02, with z along the axis of Vzz. These counts move charge from anions to cations, so they compare only between sites with like neighbours, and to about 0.03 electron. A positive imbalance makes Vzz more positive, but uneven p orbitals, which aren't counted, often outweigh it.", "At Si, a coarser mesh of k-points may change the gradient by up to a quarter, or by 0.04 × 10²¹ V/m² where it is small.", "The remaining notes are on the crystal's structure and ground state.", "The crystal lies 80 meV per atom above another structure of this formula, one from our own calculations in space group C2/m."]}, "run_times": {"this_property": ["r²SCAN single point with electric field gradients, 2 runs (9 atoms, spin-polarised): 46 s (2,048 k-points) and 79 s (3,993 k-points) on 16 vCPUs (AMD EPYC).", "r²SCAN single point (9 atoms, 1,029 k-points, spin-polarised): 35 s on 16 vCPUs (AMD EPYC).", "Together these used 43 vCPU-minutes."]}}